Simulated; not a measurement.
{"material": "amorphous As₁₈Ge₁₅Se₆₇", "family": "infrared chalcogenide glasses", "design": {"base": "Se", "second": "Ge", "second_percent": 15, "third": "As", "third_percent": 18, "fourth": null, "fourth_percent": 0}, "nominal_atomic_percent": {"As": 18.0, "Ge": 15.0, "Se": 67.0}, "method": "One cell of this glass, which learned potentials quenched from the melt and DFT then relaxed. One cell's values scatter about the glass's. The melts were cooled under a load, which was chosen to bring six trial glasses near their measured densities. So fast a quench leaves more disorder than a real glass has, and the composition may really crystallise or unmix. VASP then calculated the cells in r²SCAN+rVV10 at one k-point, without spin. A cell counts as relaxed if no force is over 0.15 eV/Å. A learned potential proposes how the ions follow a strain or a field, and directions in which it slides are pinned. That can leave one cell's modulus a fifth too high. The moduli are Voigt's averages, an upper bound. Neighbours are counted within 0.4 Å of the sum of their covalent radii but not across four-membered rings, and their means are over the atoms. The mean bond length averages each kind of bond's median. The formation energy is from the elements' crystals and molecules, whose runs had their own cutoff and k-meshes, with no correction. The electrons' responses are plain r²SCAN's. The spectrum is of independent electrons on a finer mesh, with the empty bands raised by HSE06's shift. Tauc's line is fitted where α is 100,000 to 400,000 per cm. The index is at 1550 nm, from that spectrum alone. The index leaves out the defects' absorption, below the Tauc gap or under 0.25 eV in r²SCAN. A nearly gapless cell's index can be a fifth from the others'.", "check_against_measurements": {"summary": "Against measurements on chalcogenide films and glasses, this method's mean error, and its root-mean-square error in a change, were: density 3% low and 4% (32 cases, and 1 with no value); Young's modulus 14% low and 20% (32 cases); index 7% high and 11% (18 cases); dielectric constant κ 4% high and 24% (8 cases, and 2 with no value); Tauc gap 22% low and 29% (27 cases). Over amorphous materials of all sorts, they were 1% high and 2% for 50 bond lengths, and 1% high and 13% for 53 coordination numbers. Between like materials the Tauc gap did no better than predicting no change. There were too few cases to judge dielectric constant κ. No formation energy or thermal conductivity was compared.", "properties": {"density": {"bar": "met", "least_change_taken_as_resolved": "10%"}, "Young's modulus": {"bar": "missed, with an error in a change of 20%, against a bar of 13% and 44% for predicting no change", "least_change_taken_as_resolved": "22%"}, "refractive index": {"bar": "missed, with an error in a change of 11%, against a bar of 3.5% and 22% for predicting no change", "least_change_taken_as_resolved": "13%"}, "mean bond length": {"bar": "missed, with an error in a change of 2.7% among films, against a bar of 2% and 22% for predicting no change", "least_change_taken_as_resolved": "4%"}, "mean coordination number": {"bar": "missed, with an error in a change of 13% (15% among films), against a bar of 10% and 69% for predicting no change", "least_change_taken_as_resolved": "17%"}}, "failed": {"Tauc gap, between like materials": "an error in a change of 29%, against a bar of 9% and 24% for predicting no change"}}, "atoms_in_the_cell": {"As": 18, "Ge": 15, "Se": 67}, "density_g_per_cm3": 4.304, "youngs_modulus_gpa": 13.194, "mean_coordination": 2.48, "mean_bond_length_angstrom": 2.401, "formation_energy_ev_per_atom": -0.116, "static_dielectric_constant": 8.841, "refractive_index": 2.595, "tauc_gap_ev": 1.691, "bulk_modulus_gpa": 11.439, "shear_modulus_gpa": 5.044, "electronic_dielectric_constant": 6.576, "hse06_gap_between_levels_at_gamma_ev": 1.88, "failures": [], "structure_from_the_learned_potential": {"cubic_cell_side_angstrom": 14.297, "positions_angstrom": {"As": [[3.94, 7.803, 1.908], [10.636, 0.804, 9.288], [9.456, 12.697, 3.186], [10.491, 5.192, 1.312], [12.041, 11.623, 0.951], [5.072, 3.642, 6.55], [0.246, 3.827, 2.292], [8.55, 10.605, 10.222], [2.679, 7.989, 11.685], [10.292, 8.271, 8.541], [11.761, 3.624, 9.807], [6.873, 7.952, 8.934], [6.207, 13.299, 5.79], [11.531, 3.255, 6.285], [1.867, 0.532, 12.191], [6.142, 6.625, 5.073], [4.144, 5.335, 12.319], [0.871, 2.684, 5.473]], "Ge": [[5.829, 10.198, 14.279], [13.995, 13.819, 9.949], [2.63, 8.047, 5.358], [7.646, 12.332, 13.129], [0.634, 7.333, 2.246], [6.435, 4.846, 9.366], [1.199, 10.654, 10.261], [12.456, 11.195, 4.529], [3.442, 0.894, 6.731], [13.838, 9.016, 7.418], [8.969, 3.779, 3.983], [5.217, 0.587, 13.287], [12.155, 6.245, 12.587], [2.979, 2.092, 1.035], [5.696, 10.261, 5.065]], "Se": [[8.069, 6.32, 10.267], [5.521, 3.721, 11.203], [7.503, 12.745, 9.754], [10.964, 12.966, 5.063], [10.683, 13.59, 1.312], [9.923, 3.46, 11.349], [7.555, 0.385, 12.902], [1.475, 9.152, 3.576], [2.574, 3.482, 2.857], [3.634, 9.892, 0.642], [8.647, 1.764, 5.243], [5.0, 12.216, 3.953], [10.404, 10.095, 1.973], [11.316, 9.164, 3.959], [1.212, 0.384, 6.104], [12.382, 13.864, 8.222], [0.632, 1.647, 10.383], [2.973, 14.208, 1.95], [2.251, 6.541, 0.706], [9.525, 3.038, 1.78], [11.882, 7.855, 6.754], [13.745, 11.785, 2.632], [5.207, 2.506, 0.375], [4.068, 0.728, 11.211], [1.15, 7.291, 7.04], [10.074, 7.377, 12.98], [2.267, 5.746, 10.831], [5.661, 6.591, 0.72], [8.802, 13.864, 8.2], [6.959, 5.02, 3.422], [3.772, 6.084, 4.606], [10.392, 4.463, 8.052], [7.153, 11.85, 1.089], [5.022, 7.544, 11.816], [3.323, 2.874, 8.055], [12.82, 5.764, 10.393], [7.358, 11.221, 6.411], [3.173, 9.482, 9.854], [14.221, 5.687, 3.792], [10.657, 14.188, 11.513], [10.369, 10.713, 8.706], [5.748, 11.265, 12.123], [0.877, 11.355, 12.487], [1.472, 12.587, 8.969], [4.558, 13.315, 7.616], [4.018, 9.52, 6.573], [9.558, 11.127, 12.413], [13.212, 12.657, 11.937], [4.827, 1.777, 5.005], [8.412, 7.961, 7.041], [6.549, 8.57, 3.646], [12.3, 4.439, 14.156], [7.221, 8.308, 0.319], [13.045, 8.209, 1.047], [1.497, 2.525, 13.541], [8.886, 5.575, 13.884], [13.597, 9.318, 9.755], [13.705, 7.971, 13.114], [7.103, 3.174, 7.812], [14.049, 11.13, 6.311], [13.564, 2.156, 3.749], [11.191, 1.993, 12.642], [3.767, 13.213, 14.281], [10.768, 5.064, 4.806], [8.026, 0.427, 3.427], [13.714, 3.833, 7.086], [5.056, 6.431, 8.27]]}}, "structure_relaxed_by_dft": {"cubic_cell_side_angstrom": 14.393, "positions_angstrom": {"As": [[4.039, 7.846, 1.914], [10.683, 0.877, 9.247], [9.517, 12.8, 3.192], [10.429, 5.192, 1.331], [12.1, 11.686, 0.952], [5.123, 3.685, 6.724], [0.328, 3.905, 2.3], [8.614, 10.701, 10.249], [2.639, 8.031, 11.654], [10.356, 8.355, 8.569], [11.86, 3.653, 9.912], [6.9, 8.072, 8.976], [6.183, 13.314, 5.844], [11.558, 3.322, 6.35], [1.861, 0.582, 12.328], [6.179, 6.542, 5.191], [4.185, 5.391, 12.462], [0.88, 2.754, 5.504]], "Ge": [[5.872, 10.283, 14.342], [14.065, 13.943, 9.984], [2.671, 8.059, 5.397], [7.662, 12.448, 13.153], [0.71, 7.406, 2.271], [6.528, 4.927, 9.513], [1.166, 10.742, 10.251], [12.473, 11.28, 4.561], [3.457, 0.908, 6.829], [13.898, 9.083, 7.408], [8.974, 3.731, 4.009], [5.232, 0.586, 13.368], [12.276, 6.199, 12.788], [3.03, 2.121, 1.04], [5.766, 10.222, 5.1]], "Se": [[8.127, 6.481, 10.36], [5.736, 3.852, 11.436], [7.6, 12.876, 9.706], [11.035, 13.127, 5.062], [10.732, 13.668, 1.283], [10.016, 3.504, 11.442], [7.563, 0.402, 12.888], [1.593, 9.21, 3.593], [2.643, 3.491, 2.89], [3.712, 9.983, 0.73], [8.685, 1.7, 5.254], [5.081, 12.166, 3.956], [10.471, 10.134, 1.957], [11.345, 9.251, 3.989], [1.237, 0.441, 6.136], [12.522, 14.107, 8.209], [0.648, 1.65, 10.477], [3.024, 14.327, 1.947], [2.303, 6.598, 0.713], [9.505, 3.011, 1.785], [11.925, 7.936, 6.755], [13.765, 11.86, 2.649], [5.276, 2.491, 0.379], [4.05, 0.772, 11.317], [1.115, 7.349, 7.038], [10.191, 7.335, 13.123], [2.365, 5.728, 10.881], [5.8, 6.677, 0.693], [8.976, 13.839, 8.145], [6.929, 4.922, 3.498], [3.802, 6.075, 4.683], [10.545, 4.58, 8.142], [7.219, 11.955, 1.022], [4.967, 7.652, 11.986], [3.343, 2.866, 8.19], [12.996, 5.705, 10.598], [7.331, 11.242, 6.528], [3.163, 9.581, 9.872], [0.018, 5.754, 3.827], [10.663, 14.318, 11.456], [10.461, 10.795, 8.761], [5.789, 11.313, 12.165], [0.823, 11.474, 12.471], [1.412, 12.689, 8.96], [4.483, 13.317, 7.612], [4.092, 9.495, 6.621], [9.611, 11.297, 12.423], [13.232, 12.73, 11.908], [4.9, 1.837, 5.163], [8.459, 8.043, 7.081], [6.642, 8.483, 3.751], [12.337, 4.414, 14.368], [7.302, 8.448, 0.379], [13.206, 8.307, 1.099], [1.547, 2.615, 13.654], [8.91, 5.547, 13.927], [13.705, 9.324, 9.764], [13.813, 7.968, 13.259], [7.165, 3.198, 8.0], [14.101, 11.202, 6.316], [13.688, 2.259, 3.756], [11.21, 1.954, 12.705], [3.789, 13.312, 14.364], [10.705, 5.096, 4.852], [8.018, 0.382, 3.442], [13.766, 3.892, 7.063], [5.111, 6.489, 8.407]]}}, "run_times": ["melt and quench on a learned NEP in LAMMPS, and an anneal on PET-MAD-S 1.6, 6 runs (100 atoms): 683 to 737 s each on 4 vCPUs (Intel Xeon).", "r²SCAN+rVV10 relaxation in VASP, 6 runs (100 atoms): 588 to 6,858 s each on 16 vCPUs (AMD EPYC, Intel Xeon).", "r²SCAN response to a field in VASP, 4 runs (100 atoms): 1,568 to 2,649 s each on 16 vCPUs (AMD EPYC, Intel Xeon).", "r²SCAN+rVV10 force constants in VASP, 4 runs (100 atoms): 384 to 619 s each on 16 vCPUs (AMD EPYC, Intel Xeon).", "r²SCAN+rVV10 elastic constants in VASP, 6 runs (100 atoms): 586 to 1,358 s each on 16 vCPUs (AMD EPYC, Intel Xeon).", "HSE06 levels in VASP, 4 runs (100 atoms): 154 to 309 s each on 16 vCPUs (AMD EPYC, Intel Xeon).", "r²SCAN optical spectrum in VASP, 4 runs (100 atoms): 671 to 814 s each on 16 vCPUs (AMD EPYC)."]}